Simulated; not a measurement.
{"formula": "Ba3MgH8", "space_group": "P6_3mc", "property": "refractive index and optical absorption", "method": {"name": "r²SCAN by independent particles, moved to HSE06's gap, without excitons, local fields, phonons or spin–orbit coupling", "program": "dft", "known_error": "In our tests on 54 crystals with direct gaps over 1.2 eV, it missed the refractive index measured below the gap by 3% on average, while Abbe numbers were about a quarter too high, and absorption near the edge was often only half the measured."}, "notes": ["The onsets share the error of HSE06's gap. In our tests on 150 semiconductors to which it gave 1 to 4 eV, HSE06 missed the measured gap by 0.3 eV on average, and was up to about 1 eV too narrow in ionic ones.", "Coordinates of k are in the reciprocal axes of the conventional cell.", "The remaining notes are on the crystal's structure and ground state.", "The gap in r²SCAN is typically 20 to 30% too narrow, by our tests."], "structure": {"cell": {"a": 8.221, "c": 6.186}, "sites": [["Ba", "6c", 0.1724, 0.8276, 0], ["Mg", "2b", "1/3", "2/3", 0.4949], ["H", "2a", 0, 0, 0.2689], ["H", "2b", "1/3", "2/3", 0.8232], ["H", "6c", 0.1873, 0.8127, 0.581], ["H", "6c", 0.4494, 0.5506, 0.2876]], "relaxed_in": "r²SCAN", "starting_structure": "a calculated one from the Alexandria database"}, "values": {"refractive_index_at_long_wavelengths": 2.05, "electronic_permittivity": 4.19, "refractive_index_at_589_nm": 2.13, "refractive_index_at_589_nm_by_polarisation": {"across c": 2.12, "along c": 2.15}, "birefringence_at_long_wavelengths": 0.027, "birefringence_at_589_nm": 0.034, "abbe_number": 17, "onset_of_direct_absorption_at_1_per_μm_eV": 4.01, "onset_above_band_gap_eV": 0.38, "onset_of_direct_absorption_at_10_per_μm_eV": 4.27, "direct_absorption_at_589_nm_per_μm": 0, "efficiency_of_an_ideal_solar_cell_0.5_μm_thick_by_direct_absorption_percent": 0.0}, "ground_state": {"method": "r²SCAN", "program": "dft", "energy_above_hull_meV_per_atom": 55, "magnetic_order": "none"}, "notes_on_the_results": {"notes": ["Every transition is moved up by 0.52 eV, which makes the least direct gap 3.96 eV, as in HSE06. The band gap in HSE06 is 3.62 eV, and without phonons nothing is absorbed between the two.", "The transition across r²SCAN's least direct gap, at a point near k = (0.43, 0, 0), is weak: its Kane energy 2|p|²/m is 0.24 eV, as a mean over polarisations (0.36 across c and 0.01 along c). The first transition at that point whose mean Kane energy is 1 eV or more lies 0.17 eV higher.", "Some polarisation reaches 1 per μm at 3.98 eV, and at 4.23 eV all of them do, a spread of 0.24 eV. By axis, it is first reached at 3.98 eV across c and 4.23 eV along c.", "Up to 11 eV, the mean ε₂, smoothed by 0.1 eV, has a peak of 7.4 at 5.5 eV."]}, "run_times": {"this_property": ["HSE06 single point with band energies (24 atoms, 3×3×3 k-mesh, bands at 7 k-points): 31 s on 16 vCPUs (Intel Xeon).", "r²SCAN single point with independent-particle optics (24 atoms, 80 k-points, 154 bands, k·p interpolation between the k-points): 45 s on 4 vCPUs (Intel Xeon).", "r²SCAN single point with independent-particle optics (24 atoms, 80 k-points, 1 k-point for the optics, 69 empty bands): 22 s on 4 vCPUs (Intel Xeon).", "Together these used 13 vCPU-minutes."]}}